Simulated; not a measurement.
{"formula": "ZrTi3", "space_group": "Pmm2", "property": "optical response and colour of a metal", "method": {"name": "r²SCAN", "program": "dft", "known_error": "In our tests on 21 metals, its reflectance near 633 nm missed the measured one by 4 percentage points in the median, but by 19 to 28 in copper, TiN and AuAl₂, and in an earlier test by 38 in VN."}, "notes": ["The spectrum is that of independent particles, without local fields or spin–orbit coupling. The free electrons' damping isn't calculated, but taken as 0.1 eV. The transitions between bands are smeared by 0.1 eV, and their lifetimes, which would smooth peaks and dips, are left out.", "A reflectance is a flat surface's at normal incidence, and the colour is that of its mirror reflection in daylight. They and ε are means over polarisations. The film is free-standing and has that mean ε, and the sunlight is AM1.5G. The sphere is far smaller than the wavelength, and a value for a range is a mean over photon energy. The dip is the lowest clear local minimum from 390 to 750 nm, and its place is only rough.", "The lowest plasmon is taken as the first energy at which ε₁ rises through zero with an ε₂ under 2, or under 5 if that zero is sharp. The strongest peak of energy loss can lie far higher. Over 8 eV ε₁ often grazes zero, so the plasmon can be many eV wide, and another zero could have counted. Its energy hasn't been tested against measurement."], "caution": "The crystal's structure or ground state is in some doubt; see the notes after the results.", "structure": {"cell": {"a": 3.035, "b": 4.765, "c": 5.225}, "sites": [["Zr", "1a", 0, 0, 0], ["Ti", "1b", 0, 0.5, 0.3484], ["Ti", "1c", 0.5, 0, 0.5038], ["Ti", "1d", 0.5, 0.5, 0.8282]], "relaxed_in": "r²SCAN", "starting_structure": "a calculated one from the Alexandria database"}, "values": {"unscreened_plasma_energy_of_free_electrons_eV": 3.61, "least_unscreened_plasma_energy_over_polarisations_eV": 3.55, "polarisation_of_plasmon_and_onset": "none, as they are those of the mean ε", "lowest_plasmon_eV": 9.38, "interband_onset_eV": null, "reflectance_percent": {"450 nm": 59, "550 nm": 62, "633 nm": 63, "650 nm": 62}, "permittivity_at_633_nm": {"ε1": -0.99, "ε2": 32}, "dip_in_reflectance": {"wavelength_nm": 390, "reflectance_percent": 55}, "interband_ε2": {"0.5 eV": 46, "0.75 eV": 53, "1 eV": 46, "1.25 eV": 41, "1.5 eV": 32, "2 eV": 32, "3 eV": 16, "5 eV": 6.7}, "plasmonic_quality_−ε1/ε2_at_633_nm": 0.03, "colour_CIELAB": {"L*": 83, "a*": 1, "b*": 3, "C*": 3}, "sunlight_absorbed_by_an_opaque_piece_percent": 38, "daylight_through_a_10_nm_film_percent": 16, "width_of_hyperbolic_range_eV": 0.0, "absorption_of_a_small_sphere_in_water_um2_per_um3": {"400 to 700 nm": 12, "700 to 1350 nm": 3.6}, "mean_interband_ε2_from_800_to_2500_nm": 44}, "ground_state": {"method": "r²SCAN", "program": "dft", "energy_above_hull_meV_per_atom": 71, "magnetic_order": "none"}, "notes_on_the_results": {"notes": ["The free electrons' plasma energy is 3.61 eV (3.7 along a, 3.6 along b and 3.6 along c). The mean ε₁ first rises through zero at 0.50 eV, but with an ε₂ of 56 that is too damped to count as a plasmon. The lowest zero that is sharp, or has little loss, is the plasmon at 9.38 eV.", "The mean ε₂ of the transitions between bands is already over 1 at 0.3 eV, the lowest energy that is looked at, so no onset is given. A clear window, in which it stays under 1 just above the plasmon, is looked for only where the plasmon lies under 5 eV.", "At 633 nm, by axis, ε is 5.6 + 34i along a, −14 + 28i along b and 5.3 + 36i along c. Depending on the polarisation, it reflects 60% along a, 69% along b and 61% along c, a contrast of 9 points.", "The absorption of a small sphere of it in water has no strong, clear peak between 0.5 and 5 eV, but rises to 68 μm² per μm³ by 5 eV. The sphere's plasmon needs ε₁ near −3.5 and a small ε₂.", "From 0.74 eV to 2.04 eV, ε₁ is negative for one polarisation and positive for another, and that is the widest of several such stretches. But to count as hyperbolic it has to be larger in size than ε₂ in both, and no such range is 0.05 eV wide. Within that stretch it comes nearest at 1.80 eV, where ε is 5.4 + 30i along a, −14 + 35i along b and 7.9 + 31i along c.", "The remaining notes are on the crystal's structure and ground state.", "Another structure of this formula, one from the Materials Project in space group P6_3/mmc, lies 26 meV per atom below the crystal."]}, "run_times": {"this_property": ["r²SCAN single point with independent-particle optics (4 atoms, 770 k-points, 385-point k-mesh for the optics, 69 bands, k·p interpolation between the k-points): 26 s on 4 vCPUs (AMD EPYC)."]}}